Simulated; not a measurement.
{"step": "CH3CHCH2* → CH3CCH2* + H*", "face": "ε-TaN(10-11)", "about": "Part of a network of reactions for the thermal atomic layer deposition of TaN on itself. The slab was cut from the crystal at rev-vdW-DF2's lattice (a = 5.210, c = 2.913 Å), and is 9.2 Å thick, with its lowest 58% of atoms held and N outermost. In rev-vdW-DF2 it had the lowest surface energy of 12 endings with the film's own formula, of 4 low-index faces that aren't polar, each in its smallest cell. In rev-vdW-DF2's tests of this slab with Cl, CO and an adatom, a finer k-mesh than the energies' moved an energy of adsorption by up to 0.02 eV (0.7%), a wider cell (where the site was the same) by 0.006 eV (0.3%), and more held layers by 0.03 eV (1.1%), where the percentages are of those energies' mean size. Vibrations are taken on a rigid slab, so by the reduced mass the stretch of a bond to one of its N, other than H's, can be a quarter or more too low. The film is taken to be this form of the crystal, though it may grow in another, or be amorphous.", "method": "Plane-wave PAW DFT in our DFT code. rev-vdW-DF2 made the structures and vibrations, from starts that learned potentials proposed, and r²SCAN+rVV10, optB88-vdW and RPBE are single points on those structures. optB88-vdW is close kin to rev-vdW-DF2, so their agreement shows little, and RPBE has no dispersion, so it binds large fragments too weakly. A star marks what is adsorbed. Each fragment is alone in its cell on a clean face, where a film that grows is crowded and rough. Energies are electronic, with no zero-point energy unless they say so. The slab is Ta48N48, with its lowest 56 atoms held, in a cell of 1.12 nm² by 25 Å, with a dipole correction. Its k-mesh is 2×2 shifted for structures and 3×3 shifted for energies, which are extrapolated from a Gaussian smearing of 0.2 eV. Each energy had a search for lower electronic states. rev-vdW-DF2's also tested for a magnet, and the other methods have spin only where it found one. Wavenumbers are with the slab held still, so by the reduced mass the stretch of a bond to one of its atoms is too low, by up to about half where that atom is much the lighter. Reactants and products are each at their lowest found, and apart, from runs that aren't among those timed here. Free molecules and solids were relaxed in rev-vdW-DF2 too, in cells and meshes of their own, and each method has one cutoff for them and the slab. Atoms count as bonded within 1.22 times the sum of their covalent radii plus 0.1 Å, and hollows of different stacking aren't told apart.", "search": "The learned potential PET-MAD began 18 scans and 40 guesses with the bonds half made, and refined the lowest, which it also tried at 24 other places. Another learned potential climbed from 32 copies of the lowest tops. DFT tried 3 of the lowest paths, and a lower one may exist. Moves between sites and conformers are taken to be faster than the step. One calculator jumped between all these structures, which is the likely cause of any warning on its trajectory's energy.", "known_errors": ["Against 15 barriers of small molecules on Ru, Rh, Ir and NiAl, derived from measurements (three are those of functionals that match molecular beams, one of them RPBE), the mean absolute error was 0.41 eV (46% of the mean size) in rev-vdW-DF2, 0.50 (55%) in r²SCAN+rVV10, 0.35 (39%) in optB88-vdW and 0.16 (18%) in RPBE. On average rev-vdW-DF2 put the 7 from the gas 0.56 eV (77%) too low, the 5 splittings on the surface 0.29 eV (31%) too low and the 3 recombinations 0.28 eV (22%) too high. In rev-vdW-DF2, 29 differences between them of over 0.2 eV (0.87 on average) were 58% off, and 86% had the right sign. So rev-vdW-DF2 missed our pass mark (0.2 eV and 25%, with differences under 50% off and 85% right in sign). RPBE met it. Trends between faces are barely tested. No measured case had a halogen, a precursor or a large ligand, or was on Mo or a silicide.", "A random 162 steps were searched again on PET-MAD alone, about three times as hard and from another seed. In rev-vdW-DF2 its top was over 0.1 eV lower (about 14% of a typical barrier) in 24, and that much higher in 11. Only 10 of the lower ones were converged saddles that lead to the products, and those were at most 0.5 eV lower.", "As a test of the program alone, VASP made r²SCAN+rVV10 single points on the same structures for 1099 steps of smaller fragments without spin. Its barriers differed from our DFT code's by a mean 0.004 eV (0.6% of their mean size), and by at most 0.03."], "outcome": "The top is a saddle that was converged on DFT's forces, with a negative curvature along its mode. DFT relaxations from its two sides gave the structures before and after it. Those could stop at 0.05 eV/Å, so either may be a shelf and no true minimum.", "top_above_the_reactants_eV": {"rev-vdW-DF2": 0.82, "r²SCAN+rVV10": 0.9, "optB88-vdW": 0.77, "RPBE": 0.67, "range": "0.23 eV, 29% of their mean size (0.13 eV without RPBE)"}, "top_above_the_free_molecule_eV": {"rev-vdW-DF2": -1.26, "r²SCAN+rVV10": -1.49, "optB88-vdW": -1.28, "RPBE": -0.28, "range": "1.21 eV, 112% of their mean size (0.23 eV without RPBE)", "signs": "agree"}, "reaction_energy_eV": {"rev-vdW-DF2": -0.56, "r²SCAN+rVV10": -0.63, "optB88-vdW": -0.54, "RPBE": -0.4, "range": "0.23 eV, 43% of their mean size (0.09 eV without RPBE)", "signs": "agree"}, "rates": {"about": "By transition-state theory, at kT/h over the highest in free energy of the top and the two sides, with no tunnelling, diffusion or count of equivalent paths. Where two fragments meet, a constant is per site, and is to be multiplied by both coverages. The adsorbate's atoms vibrate harmonically on a rigid slab, with imaginary modes and those under 50 cm⁻¹ raised to that, which understates the entropy of what is loosely bound.", "°C": [200, 300, 400], "forward": {"rev-vdW-DF2_zero_point_change_to_the_top_eV": -0.13, "rev-vdW-DF2_prefactor_over_the_top_at_300_°C_per_s": "1.3e+13", "log10_rate_constant_per_s": {"rev-vdW-DF2": [5.7, 7.0, 8.0], "r²SCAN+rVV10": [4.8, 6.3, 7.4], "optB88-vdW": [6.2, 7.5, 8.4], "RPBE": [7.2, 8.3, 9.1], "range": [2.4, 2.0, 1.7], "range_without_RPBE": [1.4, 1.2, 1.0]}}, "backward": {"rev-vdW-DF2_zero_point_change_to_the_top_eV": 0.01, "rev-vdW-DF2_prefactor_over_the_top_at_300_°C_per_s": "2.5e+13", "log10_rate_constant_per_s": {"rev-vdW-DF2": [-1.5, 1.2, 3.1], "r²SCAN+rVV10": [-3.0, 0.0, 2.0], "optB88-vdW": [-0.7, 1.8, 3.6], "RPBE": [1.9, 4.0, 5.4], "range": [4.9, 4.0, 3.4], "range_without_RPBE": [2.3, 1.8, 1.6]}}, "from_the_gas": {"about": "Of an ideal gas that is trapped at every collision, and then either leaves or takes this step, on 15 sites a nm².", "collisions_per_site_and_s_at_10_Pa": [12000.0, 11000.0, 10000.0], "log10_chance_per_collision": {"rev-vdW-DF2": [0.0, 0.0, 0.0], "r²SCAN+rVV10": [0.0, 0.0, 0.0], "optB88-vdW": [0.0, 0.0, 0.0], "RPBE": [-1.1, -1.7, -2.1], "range": [1.1, 1.7, 2.1], "range_without_RPBE": [0.0, 0.0, 0.0]}}}, "in_rev-vdW-DF2": {"apart": {"CH3CHCH2*": "C to 2 Ta (×2); C to 1 Ta; H to 1 Ta", "CH3CCH2*": "C to 2 Ta; H to 1 Ta (×2); C to 3 Ta; C to 1 Ta", "H*": "H to 2 Ta"}, "along_the_path": {"before": {"eV_against_the_top_on_the_structures_mesh": -0.05, "parting_C4–H5_Å": 1.2, "bonded": "C to 1 Ta; C to 2 Ta; H to 1 Ta"}, "top": {"eV_against_the_top_on_the_structures_mesh": 0.0, "parting_C4–H5_Å": 1.44, "bonded": "C to 1 Ta; C to 2 Ta; H to 2 Ta"}, "after": {"eV_against_the_top_on_the_structures_mesh": -0.44, "parting_C4–H5_Å": 2.38, "bonded": "C to 1 Ta; C to 2 Ta; H to 2 Ta"}}, "at_the_top": {"bonds_to_the_slab_Å": {"C1–Ta(s)": [2.26], "C4–Ta(s)": [2.39, 2.39], "H5–Ta(s)": [1.94, 2.19]}, "own_bonds_Å": {"C1–H2": 1.1, "C1–H3": 1.09, "C1–C4": 1.45, "C4–C6": 1.52, "C6–H7": 1.1, "C6–H8": 1.1, "C6–H9": 1.11}, "bader_charge_e": -0.91, "bader_charges_e": {"C1": -0.3, "H2": 0.0, "H3": 0.04, "C4": -0.43, "H5": -0.26, "C6": 0.04, "H7": 0.02, "H8": 0.03, "H9": -0.04}, "work_function_eV": {"clean": 4.28, "with_it": 4.13}, "d_band_centre_of_the_bonded_atoms_when_clean_eV": 0.94, "largest_move_of_a_slab_atom_Å": 0.19, "wavenumbers_cm-1": "574i 126 141 192 217 279 373 444 501 733 855 892 954 963 1064 1109 1178 1335 1392 1399 1414 1511 2868 2934 2952 2982 3052", "structure_Å": "C1 0.00 0.00 1.58; H2 0.54 0.24 2.51; H3 -0.99 0.46 1.51; C4 0.12 -1.36 1.09; H5 1.42 -1.39 0.48; C6 0.40 -2.44 2.12; H7 1.09 -2.09 2.90; H8 -0.56 -2.70 2.61; H9 0.82 -3.37 1.69; Ta(s) 0.99 0.27 -0.43; Ta(s) -1.11 -2.27 -0.76; Ta(s) 2.36 -2.32 -1.27"}}, "notes": ["No barrier was sought between the gas and its adsorbed state."], "run_times": ["a search for a fragment's poses with the learned potential PET-MAD (105 atoms): 557 s on 16 vCPUs (AMD EPYC).", "a search for a step's saddles with the learned potential PET-MAD (105 atoms): 682 s on 16 vCPUs (Intel Xeon).", "rev-vdW-DF2 search for a saddle and its ends in our DFT code, with the learned potential PET-MAD choosing the steps (105 atoms): 1,172 s on 16 vCPUs (Intel Xeon).", "rev-vdW-DF2 relaxation of a slab in our DFT code (96 atoms): 72 s on 16 vCPUs (AMD EPYC).", "rev-vdW-DF2 single point on a slab in our DFT code, with a search for lower electronic states, 3 runs (96 to 105 atoms): 51 to 1,092 s each on 16 vCPUs (Intel Xeon).", "r²SCAN+rVV10 single point on a slab in our DFT code, with a search for lower electronic states, 2 runs (96 to 105 atoms): 514 to 529 s each on 16 vCPUs (AMD EPYC, Intel Xeon).", "optB88-vdW single point on a slab in our DFT code, with a search for lower electronic states, 2 runs (96 to 105 atoms): 78 to 132 s each on 16 vCPUs (AMD EPYC).", "RPBE single point on a slab in our DFT code, with a search for lower electronic states, 2 runs (96 to 105 atoms): 153 to 296 s each on 16 vCPUs (Intel Xeon).", "searches for saddles and their ends with a learned potential, and not DFT (105 atoms): 32 s on one shared H100.", "rev-vdW-DF2 force constants of an adsorbate by finite differences in our DFT code, 2 runs (105 atoms): 870 to 948 s each on 16 vCPUs (AMD EPYC)."]}